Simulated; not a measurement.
{"formula": "MnGa2Al6", "space_group": "P-62m", "property": "magnetic moments under pressure", "method": {"name": "r²SCAN, from cells of slightly less and more volume with the shape and atoms relaxed, at 0 K", "program": "dft", "known_error": "In our tests of r²SCAN on three strongly magnetic metals, the net moment's fall with pressure was within 12% of the measured one in two of them, but three times too small in YFe₂, and in 29 crystals whose d ln m/d ln V was 1 or more, another meta-GGA found no magnetic order in half, and typically differed by a factor of two in the rest."}, "notes": ["The remaining notes are on the crystal's structure and ground state.", "r²SCAN can give a metal moments that are too large, or that the real one lacks, and can choose the wrong order."], "caution": "Some of these results are doubtful; see the notes after them.", "structure": {"cell": {"a": 7.362, "c": 2.995}, "sites": [["Mn", "1a", 0, 0, 0], ["Ga", "2d", "1/3", "2/3", 0.5], ["Al", "3f", 0.3619, 0, 0], ["Al", "3g", 0.7169, 0, 0.5]], "relaxed_in": "r²SCAN", "starting_structure": "a calculated one from the Alexandria database"}, "values": {"log_moment_slope_with_log_volume": null, "hydrostatic_bulk_modulus_GPa": null}, "ground_state": {"method": "r²SCAN", "program": "dft", "energy_above_hull_meV_per_atom": 88, "magnetic_order": "ferromagnetic"}, "notes_on_the_results": {"notes": ["Under pressure the cell's shape doesn't follow smoothly, so the numbers that follow may be far off, and don't count as results. With 2% less and more volume (steps of 0.02 in ln V), and the shape and atoms relaxed, in the same magnetic order, the pressure changes by +1.80 and −1.63 GPa, which is a bulk modulus of 85.7 GPa. Each 1% of volume changes a by 0.31% and c by 0.38%. The integral of the spin density's size, which is 0.42 μB per atom, changes by −2.47% when squeezed and by +2.48% when stretched, so d ln m/d ln V is 1.24. The net moment changes by −0.044 and +0.047 μB per formula unit."]}, "run_times": {"this_property": ["r²SCAN relaxation in a fixed cell, 7 runs (9 atoms, 833 k-points, spin-polarised): from 15 s (1 step) to 39 s (4 steps) on 16 vCPUs (AMD EPYC), summing to 2.6 min."]}}